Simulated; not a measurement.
{"step": "Si3H8* → SiH3SiH2SiH2* + H*", "covered_by": "Si*, 14 in the cell, or 14.4 a nm²", "face": "CsCl-type RuSi(110)", "about": "Part of a network of reactions for the thermal atomic layer deposition of RuSi on itself. The slab was cut from the crystal at rev-vdW-DF2's lattice (a = 2.931 Å), and is 6.3 Å thick, with its lowest 50% of atoms held and Ru and Si outermost. In rev-vdW-DF2 it had the lowest surface energy of 8 endings of 5 low-index faces that aren't polar, each in its smallest cell, at chemical potentials midway between those of the film's equilibria with its two neighbouring solids. In rev-vdW-DF2's tests of this slab with Cl, CO and an adatom, a finer k-mesh than the energies' moved an energy of adsorption by up to 0.03 eV (1.5%), a wider cell (where the site was the same) by 0.02 eV (1.1%), and more held layers by 0.04 eV (2.2%), where the percentages are of those energies' mean size. The film is taken to be this form of the crystal, though it may grow in another, or be amorphous.", "method": "Plane-wave PAW DFT in our DFT code. rev-vdW-DF2 made the structures and vibrations, from starts that learned potentials proposed, and r²SCAN+rVV10, optB88-vdW and RPBE are single points on those structures. optB88-vdW is close kin to rev-vdW-DF2, so their agreement shows little. RPBE has no dispersion, so it binds large fragments too weakly, to the slab and to each other. A star marks what is adsorbed. Energies are electronic, with no zero-point energy unless they say so. PET-MAD ran with D3 dispersion. The slab is Ru32Si32, with its lowest 32 atoms held, in a cell of 0.97 nm² by 27.5 Å, with a dipole correction. Its k-mesh is 2×2 shifted for structures and 3×3 for energies, which are extrapolated from a Gaussian smearing of 0.2 eV. Each energy had a search for lower electronic states. rev-vdW-DF2's also tested for a magnet, and the other methods have spin only where it found one. In a bond or a structure the slab's atoms are marked (s) and the layer's (l), and z is from the slab's highest atom under the layer alone. Atoms count as bonded within 1.22 times the sum of their covalent radii plus 0.1 Å, and hollows of different stacking aren't told apart. Wavenumbers are with the slab held still, so by the reduced mass the stretch of a bond to one of its atoms is too low, by up to about half where that atom is much the lighter. The layer is held still too, so the stretch of a heavy atom's bond to one of its light atoms can be several times too low. The layer serves as the surface. Its atoms stay near their places in the lowest arrangement found in which all touch the slab, and none of the slab's moves by over about 1.8 Å. Each energy is taken against that layer alone. Whatever the equation names is added to the whole layer. Whether such a layer would form, or last at a process's temperature, isn't tested here. Each reactant and product is at its lowest found, in a cell of its own with the whole layer. But Si3H8* was sought by landing the free molecule, so a lower form may lie behind a barrier. A path may pass through such a form, and the values still count from the given one.", "the_layer_alone_in_rev-vdW-DF2": {"copies_by_their_bonds": {"Si to 1 Ru and 1 Si": 10, "Si to 2 Ru and 1 Si": 4}, "contacts_of_bonding_length_between_copies": {"Si–Si": 22}}, "search": "The learned potential PET-MAD began 18 scans and 40 guesses with the bonds half made, and refined the lowest. DFT tried 3 of its lowest paths, and a lower one may exist. Moves between sites are taken to be faster than the step.", "known_errors": ["Against 15 barriers of small molecules on Ru, Rh, Ir and NiAl, derived from measurements (three are those of functionals that match molecular beams, one of them RPBE), the mean absolute error was 0.41 eV (46% of the mean size) in rev-vdW-DF2, 0.50 (55%) in r²SCAN+rVV10, 0.35 (39%) in optB88-vdW and 0.16 (18%) in RPBE. On average rev-vdW-DF2 put the 7 from the gas 0.56 eV (77%) too low, the 5 splittings on the surface 0.29 eV (31%) too low and the 3 recombinations 0.28 eV (22%) too high. In rev-vdW-DF2, 29 differences between them of over 0.2 eV (0.87 on average) were 58% off, and 86% had the right sign. So rev-vdW-DF2 missed our pass mark (0.2 eV and 25%, with differences under 50% off and 85% right in sign). RPBE met it. Trends between faces are barely tested. No measured case had a halogen, a precursor or a large ligand, or was on Mo or a silicide.", "That check is of clean faces. Among spectators only two values were checked, water's binding among O on Ru and CO's barrier to burning among O on Rh (with 0.44 of a layer, against the measured 0.5), and the mean absolute error was 0.18 eV (20% of the mean size) in rev-vdW-DF2, 0.33 (37%) in r²SCAN+rVV10, 0.18 (21%) in optB88-vdW and 0.27 (30%) in RPBE. These are too few for a pass.", "A lower arrangement may exist. A fragment that is no step's reactant has seldom had such a start.", "Of 161 random states and tops on covered faces, a search twice as long from another seed found one lower by over 0.1 eV for 29 (18%), by 1.12 eV at most, and only a higher one for 25. It found one for 1 of the 2 that had none.", "In 14 random cases with no spin in the narrower cells, VASP's r²SCAN+rVV10 gave the saddles' heights over their two ends within 0.008 eV of this program's on average (1.0% of their mean size), and 0.04 eV at worst."], "outcome": "The top is a saddle that was converged on DFT's forces, with a negative curvature along its mode. DFT relaxations from its two sides gave the structures before and after it. Those could stop at 0.05 eV/Å, so either may be a shelf and no true minimum.", "top_above_the_reactants_eV": {"covered": {"rev-vdW-DF2": 0.71, "r²SCAN+rVV10": 0.78, "optB88-vdW": 0.77, "RPBE": 0.79, "range": "0.08 eV, 10% of their mean size (0.07 eV without RPBE)"}, "clean": {"r²SCAN+rVV10": 0.78, "optB88-vdW": 0.65, "RPBE": 0.78}}, "top_above_the_free_molecule_eV": {"covered": {"rev-vdW-DF2": 0.18, "r²SCAN+rVV10": 0.26, "optB88-vdW": 0.12, "RPBE": 1.09, "range": "0.97 eV, 235% of their mean size (0.14 eV without RPBE)", "signs": "agree"}, "clean": {"rev-vdW-DF2": -3.13, "r²SCAN+rVV10": -3.46, "optB88-vdW": -2.83, "RPBE": -1.58}}, "top_above_the_products_eV": {"covered": {"rev-vdW-DF2": 1.15, "r²SCAN+rVV10": 1.15, "optB88-vdW": 1.36, "RPBE": 1.23, "range": "0.21 eV, 17% of their mean size (0.21 eV without RPBE)"}, "clean": {"r²SCAN+rVV10": 0.56, "optB88-vdW": 0.49, "RPBE": 0.63}}, "reaction_energy_eV": {"covered": {"rev-vdW-DF2": -0.44, "r²SCAN+rVV10": -0.37, "optB88-vdW": -0.59, "RPBE": -0.44, "range": "0.22 eV, 48% of their mean size (0.22 eV without RPBE)", "signs": "agree"}}, "rise_of_the_top_from_the_clean_face_eV": {"r²SCAN+rVV10": 3.72, "optB88-vdW": 2.95, "RPBE": 2.66, "signs": "agree"}, "rates": {"about": "By transition-state theory, at kT/h over the highest in free energy of the top and the two sides, with no tunnelling, diffusion or count of equivalent paths. Where two fragments meet, a constant is per site, and is to be multiplied by both coverages. The adsorbate's atoms vibrate harmonically on a rigid slab, with imaginary modes and those under 50 cm⁻¹ raised to that, which understates the entropy of what is loosely bound. They leave out the layer's own vibrations and the entropy of its arrangements.", "°C": [200, 300, 400], "forward": {"rev-vdW-DF2_zero_point_change_to_the_top_eV": -0.1, "rev-vdW-DF2_prefactor_over_the_top_at_300_°C_per_s": "9.0e+11", "log10_rate_constant_per_s": {"rev-vdW-DF2": [5.4, 6.6, 7.4], "r²SCAN+rVV10": [4.7, 5.9, 6.9], "optB88-vdW": [4.8, 6.1, 7.0], "RPBE": [4.5, 5.9, 6.8], "range": [0.9, 0.7, 0.6], "range_without_RPBE": [0.7, 0.7, 0.5]}}, "backward": {"rev-vdW-DF2_zero_point_change_to_the_top_eV": -0.09, "rev-vdW-DF2_prefactor_over_the_top_at_300_°C_per_s": "7.8e+12", "log10_rate_constant_per_s": {"rev-vdW-DF2": [1.5, 3.5, 5.0], "r²SCAN+rVV10": [1.5, 3.5, 5.0], "optB88-vdW": [-0.7, 1.7, 3.4], "RPBE": [0.7, 2.8, 4.4], "range": [2.2, 1.8, 1.6], "range_without_RPBE": [2.2, 1.8, 1.6]}}, "from_the_gas": {"about": "Of an ideal gas that is trapped at every collision, and then either leaves or takes this step, on 15 sites a nm².", "collisions_per_site_and_s_at_10_Pa": [8400.0, 7600.0, 7000.0], "log10_chance_per_collision": {"rev-vdW-DF2": [-6.1, -5.8, -5.5], "r²SCAN+rVV10": [-7.1, -6.5, -6.1], "optB88-vdW": [-5.6, -5.3, -5.1], "RPBE": [-15.8, -13.8, -12.3], "range": [10.2, 8.5, 7.2], "range_without_RPBE": [1.5, 1.2, 1.0]}}}, "in_rev-vdW-DF2": {"apart": {"Si3H8*": "no bond to the slab", "H*": "H to 1 Si", "SiH3SiH2SiH2*": "Si to 1 Si"}, "along_the_path": {"before": {"eV_against_the_top_on_the_structures_mesh": -0.67, "parting_Si1–H4_Å": 1.5, "bonded": "no bond to the slab"}, "top": {"eV_against_the_top_on_the_structures_mesh": 0.0, "parting_Si1–H4_Å": 1.76, "bonded": "Si to 1 Si; H to 1 Si"}, "after": {"eV_against_the_top_on_the_structures_mesh": -0.63, "parting_Si1–H4_Å": 3.51, "bonded": "Si to 1 Si; H to 1 Si"}}, "at_the_top": {"bonds_to_the_slab_Å": {"Si1–Si(l)": [2.66], "H4–Si(l)": [1.75]}, "own_bonds_Å": {"Si1–H2": 1.5, "Si1–H3": 1.51, "Si1–H4": 1.76, "Si1–Si5": 2.39, "Si5–H6": 1.5, "Si5–H7": 1.5, "Si5–Si8": 2.35, "Si8–H9": 1.5, "Si8–H10": 1.5, "Si8–H11": 1.5}, "bader_charge_e": -0.32, "bader_charges_e": {"Si1": 1.5, "Si5": 1.25, "Si8": 1.9}, "work_function_eV": {"the_layer_alone": 4.31, "with_it": 4.62}, "wavenumbers_cm-1": "299i 39 47 64 81 95 129 151 270 332 362 426 432 456 518 547 627 640 676 787 839 853 894 902 912 1103 2047 2098 2105 2108 2113 2120 2148", "structure_Å": "Si1 0.00 0.00 5.10; H2 1.36 0.32 5.64; H3 -1.03 0.67 5.97; H4 -0.15 1.39 4.04; Si5 -0.45 -2.28 5.64; H6 -1.46 -2.85 4.68; H7 -1.09 -2.31 7.00; Si8 1.48 -3.63 5.72; H9 1.90 -3.79 7.15; H10 1.25 -4.99 5.13; H11 2.61 -2.99 4.98; Si(l) 0.14 -0.56 2.51; Si(l) -0.25 2.08 2.42"}}, "notes": ["Si3H8* is bound differently on the clean face (Si to 2 Ru (×3); H to 1 Ru (×2)), so the two faces' values are of unlike states.", "Si3H8* is taken as it lands from the gas, with no full bond from its Si to the slab. A form with one may be much lower, and may be the one in which it lands on another face.", "In RPBE the reactant lies above the free molecule at this structure, so barriers and rates from that state mean little there."], "doubts": ["Some of these results are doubtful; see the notes after them."], "notes_on_the_results": {"doubts": ["On PET-MAD 82 of 112 starts of Si3H8* on the clean face broke up, so it may split as it lands. Its state is only the lowest that stayed whole.", "H* moves distant atoms of the slab or the layer by up to 1.03 Å, so its energy may include a change of the face itself.", "SiH3SiH2SiH2* moves an atom of the slab or the layer by 0.83 Å, so it doesn't simply lie on the face as that was cut.", "The clean face's top moves an atom of the slab by 0.83 Å, so it doesn't simply lie on the face as that was cut."]}, "run_times": ["a search for a fragment's layers with the learned potential PET-MAD (84 atoms): 1,604 s on 16 vCPUs (AMD EPYC).", "anneals by molecular dynamics, and relaxations with a learned potential, and not DFT (78 atoms): 102 s on one shared H100.", "relaxations with a learned potential, and not DFT (78 atoms): 2 s on one shared H100.", "rev-vdW-DF2 relaxation of a slab in our DFT code, 5 runs (78 atoms): 53 to 98 s each on 16 vCPUs (AMD EPYC, Intel Xeon).", "rev-vdW-DF2 single point on a slab in our DFT code, with a search for lower electronic states, 4 runs (78 to 89 atoms): 35 to 256 s each on 16 vCPUs (AMD EPYC, Intel Xeon).", "a search for a fragment's poses with the learned potential PET-MAD (89 atoms): 499 s on 16 vCPUs (AMD EPYC).", "a search for a step's saddles with the learned potential PET-MAD (89 atoms): 1,388 s on 16 vCPUs (AMD EPYC).", "rev-vdW-DF2 search for a saddle and its ends in our DFT code, with the learned potential PET-MAD choosing the steps (89 atoms): 785 s on 16 vCPUs (AMD EPYC).", "r²SCAN+rVV10 single point on a slab in our DFT code, with a search for lower electronic states, 2 runs (78 to 89 atoms): 134 to 223 s each on 16 vCPUs (Intel Xeon).", "optB88-vdW single point on a slab in our DFT code, with a search for lower electronic states, 2 runs (78 to 89 atoms): 30 to 55 s each on 16 vCPUs (AMD EPYC, Intel Xeon).", "RPBE single point on a slab in our DFT code, with a search for lower electronic states, 2 runs (78 to 89 atoms): 29 to 55 s each on 16 vCPUs (AMD EPYC, Intel Xeon).", "rev-vdW-DF2 force constants of an adsorbate by finite differences in our DFT code, 2 runs (89 atoms): 378 to 696 s each on 16 vCPUs (AMD EPYC, Intel Xeon)."]}